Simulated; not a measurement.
{"formula": "LiCuRhF6", "space_group": "C2/c", "property": "magnetic ordering temperature, exchange couplings and magnons", "method": {"name": "r²SCAN+U (U = 3 eV on Cu) fit to collinear orders' energies, with a classical Monte Carlo", "program": "The DFT code and UppASD 6.0.2", "known_error": "Our tests had too few crystals with such spins to give its error."}, "notes": ["The couplings are from the energies of collinear orders, with the relaxed crystal held. 16 runs were made, in cells of up to 36 atoms. The k-meshes have 24 to 48 points.", "The Curie–Weiss temperature is much rougher than an ordering temperature, and can have the wrong sign where couplings compete.", "With the same couplings, quantum spins S would have mean-field and Curie–Weiss temperatures (S + 1)/S times as large as these classical ones.", "With a U the couplings and magnons may still be too strong. Classical spins order too low, which can hide that in the temperature.", "The remaining notes are on the crystal's structure and ground state.", "In our tests on five chlorides and bromides, the gap in r²SCAN with a U was up to 1.5 eV too narrow. We have tested no fluoride, whose gap may be several eV too narrow.", "r²SCAN+U can choose the wrong magnetic order, or give one to a crystal that really has none.", "Where Cu is beyond divalent, the gap and the moments can be false: r²SCAN with a U gave both to LaCuO₃, whose films are paramagnetic metals (Wang et al., arXiv:2504.07369, 2025).", "With a U, an order of the d orbitals can distort a crystal far more than it really does."], "values": {"neel_temperature_K": null}, "structure": {"cell": {"a": 4.925, "b": 8.816, "c": 8.925, "beta": 92.28}, "sites": [["Li", "4e", 0, 0.3278, 0.25], ["Cu", "4a", 0, 0, 0], ["Rh", "4e", 0, 0.662, 0.25], ["F", "8f", 0.1735, 0.1642, 0.3727], ["F", "8f", 0.1755, 0.4963, 0.3737], ["F", "8f", 0.1771, 0.1762, 0.8688]], "relaxed_in": "r²SCAN+U (U = 3 eV on Cu)", "starting_structure": "a calculated one from the Alexandria database"}, "ground_state": {"method": "r²SCAN+U", "program": "dft", "energy_above_hull_meV_per_atom": 11, "magnetic_order": "antiferromagnetic"}, "notes_on_the_results": {"notes": ["Without a U, this fit gave KCuF₃ five times its measured temperature, so with spins on Cu none of the figures below is given as a value.", "They are fitted to E = −Σ J e·e over pairs of unit vectors, so a positive J favours parallel spins. There are 7 couplings, out to 8.9 Å, which take in those of longer bonds. Of the couplings, 1 is too small to tell from none, and taken as none. The fit has no separate term for 5 bonds within that reach, the shortest at 6.78 Å, so their couplings are either missing or taken in by others. The fit misses the energies by 0.00 meV per spin, where those energies span 1.6 meV per spin. The spins are Cu 1.0 μB, by the orders' net moments.", "The chief couplings in meV, each with the first atom's number of such neighbours and how their spins lie: Cu–Cu −0.10 (2 at 4.46 Å, opposed), +0.23 (2 at 4.93 Å, parallel), +0.07 (2 at 5.05 Å, parallel), +0.02 (2 at 5.05 Å, parallel), −0.46 (2 at 6.51 Å, opposed), −0.09 (4 at 6.67 Å, opposed).", "All of one atom's couplings add up to: Cu +2.11 meV. In such a sum each counts as positive where it favours this order. In the model, parallel spins lie 1.5 meV per spin above this order, with the structure held.", "In the model this order is stable against every small turn, so no spiral, canting or other order lies lower.", "In a classical Monte Carlo (UppASD) it orders at 6.2 K, against 8.2 K in mean field. The Curie–Weiss temperature is −3.2 K for these classical spins.", "Magnons, by UppASD's linear spin-wave theory without anisotropy: their band is 5.3 meV wide, and long waves travel at 2.7 km/s in the fastest direction and 1.1 in the slowest.", "The remaining notes are on the crystal's structure and ground state.", "The crystal's relaxation began in space group P-31c with 18 atoms in the primitive cell, and didn't keep that symmetry."]}, "run_times": {"this_property": ["r²SCAN+U single point, 15 runs (spin-polarised): from 16 s (18 atoms, 48 k-points) to 49 s (36 atoms, 36 k-points) on 16 vCPUs (Intel Xeon), summing to 6.7 min.", "r²SCAN+U single point (18 atoms, 48 k-points, spin-polarised): 36 s on 4 vCPUs (Intel Xeon).", "UppASD, classical Heisenberg Monte Carlo temperature scan with the model's ground state and spin waves (2 spins and 14 couplings per cell, supercells of some thousands of spins): 23 s on 16 vCPUs (AMD EPYC).", "Together these used 1.9 vCPU-hours."]}}